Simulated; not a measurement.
{"formula": "MnNiRhPt", "space_group": "Pmmm", "property": "orbital make-up of the electronic states", "method": {"name": "r²SCAN, with Löwdin's projections of the states", "program": "our DFT code", "known_error": "In our tests on 61 crystals, our DFT code and VASP agreed within 0.05 eV on a centre and 1 point on a share nine times in ten, but another choice of orbitals often changes a share by 10 to 60% of itself, and typically moves a centre by 0.1 eV, or by 0.3 for an early metal's d and 0.7 for a metal's p."}, "notes": ["Our DFT code projects the states on free atoms' orbitals, made orthogonal by Löwdin's method, and our own script averages over energy, so counts and shares are approximate.", "A shell's centre is the mean energy of the middle 80% of its filled states, over all its element's atoms, and its marks are the means around their 10% and 90% points. Its count includes its share of the bonds, so a formally empty shell has one too.", "Energies are from the Fermi level, and states are counted down to −12 eV. A shell may have gaps between its marks, so its centre is a mean and needn't be a level. Weight in a distant band can pull a mark far out, and the centre too.", "Densities of states are of both spins, and are converged to about 5%, except beside narrow peaks and in dips. Those at the Fermi level are averaged over about 0.1 eV, so beside a steep edge they take in its tail.", "The rest of the states lies in shells that aren't named, such as most elements' outer s, or in no orbital, as between the atoms. Most metals' empty p shells aren't projected on, so their neighbours' counts and shares take in part of that weight.", "These states are calculated without spin–orbit coupling, which would split Pt 5d.", "The remaining notes are on the crystal's structure and ground state.", "r²SCAN can give a metal moments that are too large, or that the real one lacks, and can choose the wrong order."], "caution": "The crystal's structure or ground state is in some doubt; see the notes after the results.", "structure": {"cell": {"a": 3.602, "b": 3.825, "c": 3.895}, "sites": [["Mn", "1a", 0, 0, 0], ["Ni", "1g", 0, 0.5, 0.5], ["Rh", "1f", 0.5, 0.5, 0], ["Pt", "1d", 0.5, 0, 0.5]], "relaxed_in": "r²SCAN", "starting_structure": "a calculated one from the Open Quantum Materials Database"}, "values": {"filled_shells": {"Mn 3d": {"electrons_per_atom": 5.5, "centre_eV": -2.87, "lower_mark_eV": -5.1, "upper_mark_eV": -0.9}, "Ni 3d": {"electrons_per_atom": 8.7, "centre_eV": -1.88, "lower_mark_eV": -4.1, "upper_mark_eV": -0.5}, "Rh 4d": {"electrons_per_atom": 8.4, "centre_eV": -2.59, "lower_mark_eV": -5.2, "upper_mark_eV": -0.6}, "Pt 5d": {"electrons_per_atom": 9.0, "centre_eV": -3.69, "lower_mark_eV": -5.5, "upper_mark_eV": -1.1}}, "states_at_the_fermi_level_per_eV_per_atom": 0.69, "mean_states_per_eV_per_atom_in_ranges_from_the_fermi_level": {"−1.5 to 0 eV": 1.56, "−0.3 to 0 eV": 0.94, "0 to 0.3 eV": 0.66, "0 to 1.5 eV": 0.52}, "shares_at_the_fermi_level_percent": {"Ni 3d": 31, "Rh 4d": 27, "Pt 5d": 13, "Mn 3d": 12, "the rest": 16}, "states_at_the_fermi_level_per_eV_per_atom_of_its_element": {"Mn 3d": 0.34, "Ni 3d": 0.87, "Rh 4d": 0.76, "Pt 5d": 0.36}}, "ground_state": {"method": "r²SCAN", "program": "our DFT code", "energy_above_hull_meV_per_atom": 50, "magnetic_order": "ferrimagnetic"}, "notes_on_the_results": {"notes": ["Within 1.5 eV of the Fermi level the density of states, per eV and atom and averaged over about 0.1 eV, is highest (1.97) at −1.10 eV. Within 1.5 eV of the Fermi level it is lowest (0.27) at +1.25 eV.", "The remaining notes are on the crystal's structure and ground state.", "In its magnetic order, a distortion shifts atoms by up to 0.01 Å, which is averaged out in the structure that is given."]}, "run_times": {"this_property": ["Our DFT code, r²SCAN single point with density of states (8 atoms, 450 k-points, 2,754-point k-mesh for the density of states, spin-polarised): 47 s on 16 vCPUs (AMD EPYC)."]}}